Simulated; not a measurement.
{"formula": "HfMo2O8", "space_group": "P-31c", "property": "point defect", "of": {"defect": "Mo on Hf's site", "site": ["Hf", "2b", 0, 0, 0]}, "method": {"name": "HSE06 supercell at one k-point, with the atoms held where r²SCAN+rVV10 left them after a search in PBEsol, and corrected for its size", "program": "VASP 6.6.1, with our DFT code for the band gap and the permittivities, and pydefect 0.10.1 for the correction", "known_error": "This sort of defect wasn't checked systematically, but donors' levels deeper than 0.1 eV were 0.3 eV from measured ones on average, and anion vacancies' 0.5 eV."}, "notes": ["Charges from +2 to −2 were calculated, in a supercell of 66 atoms whose images lie 10.1 Å apart. There, at one mean-value k-point, away from Γ, VASP relaxed 20 defect structures with PBEsol, and then, with r²SCAN+rVV10, the best at each charge that the defect held. A relaxation stops, often at its first step in the second functional, once it is predicted to gain under 4 meV more in the first or 8 meV in the second, and that gain is counted. One that runs out of steps may have up to 50 meV left. The size correction (after Kumagai and Oba) uses a static permittivity of 7.2 to 13.3 by axis. Of two sites it is on the one that is lowest at a charge of +2, by 0.03 eV in PBEsol. Its other charges were started only there, and on another site its levels may differ.", "Where Mo has a partly filled d or f shell, its levels are less sure, since its structures and spins come from semilocal functionals, and a hybrid too can misplace such a shell.", "Each charge's spin was chosen at a k-point that splits degenerate levels, and in PBEsol unless another came close there, so a higher one may be the true one. Only the nearest neighbours are listed, so longer bonds may be left out.", "In such a compound of Mo, HSE06's gap may be too wide as well as too narrow, and the levels' depths err with it.", "The remaining notes are on the crystal's structure and ground state.", "A real form can lie above another if it is made at high pressure or temperature. DFT can also misrank two forms, as r²SCAN puts rutile above anatase, and hcp Co above bcc.", "In a wide-gap oxide of Ti, V, Nb, Ta, Mo or W, the gap in r²SCAN+rVV10 is typically 0 to 15% below the measured edge of absorption, by our tests."], "caution": "Some of these results are doubtful; see the notes after them.", "structure": {"cell": {"a": 10.069, "c": 11.401}, "sites": [["Hf", "2b", 0, 0, 0], ["Hf", "4f", "1/3", "2/3", 0.0296], ["Mo", "12i", 0.0166, 0.3429, 0.6529], ["O", "12i", 0.0052, 0.1693, 0.1047], ["O", "12i", 0.0514, 0.3643, 0.8001], ["O", "12i", 0.1634, 0.4966, 0.1307], ["O", "12i", 0.1618, 0.5008, 0.5721]], "relaxed_in": "r²SCAN+rVV10", "starting_structure": "a calculated one from the Materials Project"}, "values": {"host_band_gap_eV": 4.67, "stable_charges": [2, 1, 0, -1], "transition_levels": [{"charges": "+2/+1", "above_valence_band_eV": 2.11, "below_conduction_band_eV": 2.56}, {"charges": "+1/0", "above_valence_band_eV": 2.74, "below_conduction_band_eV": 1.92}, {"charges": "0/-1", "above_valence_band_eV": 3.6, "below_conduction_band_eV": 1.07}]}, "ground_state": {"method": "r²SCAN+rVV10", "program": "our DFT code", "energy_above_hull_meV_per_atom": 22, "magnetic_order": "none"}, "notes_on_the_results": {"notes": ["VASP then ran HSE06 on four of the defect's structures and on the perfect cell, with the atoms held. Those are the states that were stable in r²SCAN or might become so, with any other spin that lay lowest in PBEsol but that neither of the two could hold, and the hybrid hasn't tested any other charge. The valence-band top is the perfect cell's highest level, moved by r²SCAN's step from its k-point to the true top, and the gap of 4.7 eV is HSE06's by our DFT code. These values leave out spin–orbit coupling, which narrows the ground state's gap by 0.07 eV.", "As the Fermi level rises through the gap, the defect's charge goes from +2 to +1, then 0, then −1. (+2/+1) lies 2.11 eV above the valence-band top and 2.56 eV below the conduction-band bottom. (+1/0) lies 2.74 eV above the valence-band top and 1.92 eV below the conduction-band bottom. (0/−1) lies 3.60 eV above the valence-band top and 1.07 eV below the conduction-band bottom.", "Counting from the valence-band top, the study from r²SCAN+rVV10's energies, in the same gap, has (+2/+1) at 2.30 eV; (+1/0) at 2.84 eV; (0/−1) at 3.57 eV.", "At a charge of +2, it has 6 O at 1.90 Å, where Hf had 6 O at 2.06 Å. At a charge of +1, with one unpaired electron and 78% of the atoms' spin on one Mo, it has 6 O at 1.91 to 1.95 Å, where Hf had 6 O at 2.06 Å. At a charge of 0, with two unpaired electrons and 76% of the atoms' spin on one Mo, it has 6 O at 1.98 Å, where Hf had 6 O at 2.06 Å. At a charge of −1, with three unpaired electrons and 72% of the atoms' spin on one Mo, it has 6 O at 2.02 Å, where Hf had 6 O at 2.06 Å.", "At a charge of +2, HSE06 leaves a force of 0.9 eV/Å, net of any in the perfect cell, on an atom, so that state might gain up to some tenths of an eV by relaxing.", "The remaining notes are on the crystal's structure and ground state.", "The crystal lies 22 meV per atom above another structure of this formula, one from the Materials Project in space group C2/c."]}, "run_times": {"this_property": ["Our DFT code, r²SCAN single point (66 atoms, 12 k-points): 25 s on 4 vCPUs (AMD EPYC).", "Our DFT code, r²SCAN single point (66 atoms, 4×4×4 k-mesh): 26 s on 16 vCPUs (AMD EPYC).", "Our DFT code, r²SCAN single point with band energies, 3 runs (66 atoms): from 20 s (12 k-points, bands at 10 k-points) to 33 s (12 k-points, bands at 13 k-points) on 16 vCPUs (AMD EPYC), summing to 75 s.", "Our DFT code, HSE06 single point with band energies (66 atoms, 2×2×2 k-mesh, bands at 1 k-point): 5.0 min on 32 vCPUs (AMD EPYC).", "Our DFT code, r²SCAN DFPT Γ-point phonons, permittivity and Born charges with their ground state (66 atoms, 12 k-points, further k-points of its own for the field's response): 7.9 min on 16 vCPUs (AMD EPYC).", "pydefect, finite-size charge corrections, 23 runs: 2 to 3 s each on 4 vCPUs (AMD EPYC), summing to 61 s.", "Its runs, timed or not, include those on the perfect crystal, and the semilocal search for the defect's structures."]}}